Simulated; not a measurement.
{"formula": "KGdF4", "space_group": "Pnma", "property": "relaxed structure and formation energy", "method": {"name": "r²SCAN", "program": "dft", "known_error": "On oxides and halides in our tests, it missed measured formation enthalpies by 0.07 eV per atom and volumes by 1% on average. Its competing phases and elements may have used any of our builds. Put on one zero, their energies agreed within 0.13 meV per atom in nine of ten, but about one magnetic run in fifty ended in another state."}, "notes": ["A learned potential took the relaxation's first steps, and DFT finished it. No distortion of lower symmetry was looked for, except any that an order of spins or orbitals brings, so the crystal may be unstable against one.", "The hull is built from a list of measured and predicted phases of these elements, in the same method. Most of those were relaxed by a learned potential and then loosely by DFT, which in a few left the potential's cell as it was.", "A label such as F1 counts that element's sites, in the structure's order.", "The formation energy is relative to bcc K, ferromagnetic hcp Gd and F₂ molecules.", "The relaxed crystal is itself among the listed phases, one from the Materials Project.", "The gap of a halide in r²SCAN is typically 25 to 35% too narrow, by our tests.", "r²SCAN can choose the wrong magnetic order, or give one to a crystal that really has none."], "caution": "Some of these results are doubtful; see the notes after them.", "structure": {"cell": {"a": 6.139, "b": 3.647, "c": 15.397}, "sites": [["K", "4c", 0.2234, 0.25, 0.2019], ["Gd", "4c", 0.2512, 0.25, 0.9402], ["F", "4c", 0.0042, 0.25, 0.0578], ["F", "4c", 0.092, 0.25, 0.8091], ["F", "4c", 0.1057, 0.25, 0.3673], ["F", "4c", 0.1353, 0.25, 0.5371]], "relaxed_in": "r²SCAN", "before_relaxation": {"source": "a calculated one from the Materials Project", "space_group": "Pnma", "cell": {"a": 6.134, "b": 3.643, "c": 15.381}, "sites": [["K", "4c", 0.2241, 0.25, 0.2018], ["Gd", "4c", 0.2511, 0.25, 0.9401], ["F", "4c", 0.0043, 0.25, 0.0578], ["F", "4c", 0.0908, 0.25, 0.8088], ["F", "4c", 0.1059, 0.25, 0.367], ["F", "4c", 0.1356, 0.25, 0.5368]]}}, "values": {"formation_energy_eV_per_atom": -3.976, "energy_above_hull_meV_per_atom": 0, "cohesive_energy_eV_per_atom": 5.37, "band_gap_eV": 6.27, "gap_is_direct": false, "least_direct_gap_eV": 6.37, "density_g_per_cm3": 5.25, "volume_Å3_per_atom": 14.36, "magnetic_order": "ferromagnetic", "kind_of_order_is_decided_in_this_method": false, "net_moment_μB_per_formula_unit": 7.0, "dimensions_of_bonding": 3, "is_polar": false, "nearest_neighbours_Å": {"Gd–F": 2.24, "K–F": 2.58}, "neighbours": {"K": "9 F (7 at 2.58 to 2.71 and 2 at 3.24 Å)", "Gd": "9 F at 2.24 to 2.46 Å", "F1": "3 Gd (1 at 2.36 and 2 at 2.41 Å) and 1 K at 2.60 Å", "F2": "1 Gd at 2.24 Å and 4 K (2 at 2.67 and 2 at 2.71 Å)", "F3": "2 Gd at 2.31 Å (104° apart) and 2 K at 2.58 and 2.65 Å", "F4": "3 Gd (1 at 2.38 and 2 at 2.46 Å) and 2 K at 3.24 Å"}, "shortest_distances_of_other_pairs_Å": {"K–K": 3.41, "Gd–Gd": 3.65}, "lowest_mixture_of_other_formulas": [{"formula": "KGd2F7", "space_group": "C2/m", "share_of_atoms": 0.556, "formation_energy_eV_per_atom": -4.152, "structure_is_by_analogy": true}, {"formula": "K2GdF5", "space_group": "Pnma", "share_of_atoms": 0.444, "formation_energy_eV_per_atom": -3.719, "structure_is_from": "the Materials Project"}], "energy_above_that_mixture_meV_per_atom": -16}, "notes_on_the_results": {"notes": ["The lowest orders that were compared lie within 1 meV per magnetic atom of each other, so in this method the crystal would order only below about 10 K, if at all, unless other pairs of spins couple more strongly.", "Through its 9 F, Gd shares faces with 2 Gd, and edges with 4 Gd. That count leaves out K.", "Another structure of this formula, one built by analogy with a form of KLaF₄, in space group Cm, lies 18 meV per atom above the crystal.", "The magnetic order is undecided, since the lowest states are too close to rank with confidence.", "The band gap runs from the top of the valence bands at Γ in the majority spin to the bottom of the conduction bands at the zone-boundary point k = (0, 0.5, 0) in the other. The least direct gap within one spin lies at a point near k = (0, 0.27, 0). Here k is in the reciprocal axes of the conventional cell."]}, "run_times": {"relaxation_and_ground_state": ["The learned potential PET-OMat, first guess at the structure, which DFT may not use (24 atoms): 8 s on 4 vCPUs (AMD EPYC).", "r²SCAN single point, 12 runs (spin-polarised): from 10 s (24 atoms, 16 k-points, light settings) to 1.7 min (24 atoms, 120 k-points) on 4 vCPUs, summing to 6.8 min.", "r²SCAN single point (24 atoms, 16 k-points, spin-polarised, light settings): 6 s on 16 vCPUs (AMD EPYC).", "r²SCAN single point, 2 runs (24 atoms, 120 k-points, spin-polarised): 3 to 4 s each on one H100 GPU.", "r²SCAN relaxation (24 atoms, 30 k-points, spin-polarised, 6 steps): 33 s on 4 vCPUs (Intel Xeon 6975P-C).", "r²SCAN single point with band energies, 2 runs (24 atoms, 120 k-points, spin-polarised): 71 s (bands at 57 k-points) and 90 s (bands at 26 k-points) on 4 vCPUs.", "Together these used 42 vCPU-minutes and 7 s of an H100."]}}